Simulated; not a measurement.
{"formula": "Na3TeF", "space_group": "Pm-3m", "property": "effective masses", "method": {"name": "r²SCAN without spin–orbit coupling or phonons, as the bare bands' conductivity masses, averaged over each edge's carriers at 300 K", "program": "The DFT code and BoltzTraP2 26.3.1", "known_error": "In our tests against HSE06 with spin–orbit coupling, r²SCAN's mean masses were 8% off for the electrons of 12 semiconductors and 13% off for the holes of nine, which were mostly too light."}, "notes": ["The distance to the next band is the least at one k-point, among the states within 0.1 eV of the edge.", "Spin–orbit coupling on its heavy atoms can change the masses markedly.", "The remaining notes are on the crystal's structure and ground state.", "The gap in r²SCAN is typically 20 to 30% too narrow, by our tests."], "caution": "Some of these results are doubtful; see the notes after them.", "structure": {"cell": {"a": 4.668}, "sites": [["Na", "3c", 0, 0.5, 0.5], ["Te", "1a", 0, 0, 0], ["F", "1b", 0.5, 0.5, 0.5]], "relaxed_in": "r²SCAN", "starting_structure": "a calculated one from the Alexandria database"}, "values": {"electron_mass_mₑ": 0.27, "electron_density_of_states_mass_mₑ": 0.27, "effective_density_of_conduction_states_at_300_K_per_cm3": 3.4e+18, "conduction_bottom_at": "Γ", "distance_to_the_next_conduction_band_eV": 1.61, "hole_mass_mₑ": 0.87, "hole_density_of_states_mass_mₑ": 3.5, "effective_density_of_valence_states_at_300_K_per_cm3": 1.7e+20, "valence_top_at": "M", "distance_to_the_next_valence_band_eV": 0.88}, "ground_state": {"method": "r²SCAN", "program": "dft", "energy_above_hull_meV_per_atom": 0, "magnetic_order": "none"}, "notes_on_the_results": {"notes": ["With spin–orbit coupling the valence top is at X, so the holes' masses may differ from these."]}, "run_times": {"this_property": ["r²SCAN single point with band energies, 6 runs (5 atoms, 5×5×5 k-mesh): from 4 s (bands at 28 k-points) to 14 s (bands at 248 k-points) on 4 vCPUs (Intel Xeon), summing to 47 s.", "BoltzTraP2, band interpolation and Boltzmann transport (5 atoms, 4 bands, 617 irreducible k-points): 19 s on 4 vCPUs (Intel Xeon).", "Together these used 4.4 vCPU-minutes."]}}